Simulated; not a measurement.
{"formula": "SrNiGe3", "space_group": "I4mm", "property": "surface energy and work function", "of": {"face": "(0 0 1)", "terminations": ["Sr, with Ge at 0.86 Å beneath it as cut", "Ni, with 2 Ge at 0.99 Å beneath it as cut"]}, "method": {"name": "r²SCAN on a slab", "program": "dft", "known_error": "In our r²SCAN tests, work functions were 0.2 eV too low on average and up to 0.7 (37 faces of 16 crystals), and five elements' mean surface energies within 21% of measurement; compounds' are untested."}, "notes": ["The slab has no spin, so any moment that Ni would take up at the face is left out.", "The surface stress is rough: in our test on one face of a metal, it went from 0.8 to 1.9 N/m with the mesh and the thickness.", "The cut breaks 21.0 Sr–Ge (3.32 Å), 21.0 Sr–Ni (3.44 Å) and 5.3 Ni–Ge (2.37 Å) bonds per nm², for the two new faces together.", "The slab's two sides differ, so its energy and stress are their means, and any pair of numbers is in the order of the terminations.", "The slab is bare and stoichiometric. A learned potential (PET-OMat) chose its cut and starting positions, from which r²SCAN relaxed it, with its middle held. A reconstruction may have been missed, and no other thickness was tried."], "caution": "Some of these results are doubtful; see the notes after them.", "values": {"mean_surface_energy_J_per_m2": 1.05, "work_function_eV": [2.23, 4.63], "mean_tensile_surface_stress_averaged_over_directions_N_per_m": 0.1, "outer_atoms_move_out_from_slab_middle_A": [{"Sr": -0.15}, {"Ni": -0.19}]}, "structure": {"cell": {"a": 4.364, "c": 9.976}, "sites": [["Sr", "2a", 0, 0, 0], ["Ni", "2a", 0, 0, 0.3484], ["Ge", "2a", 0, 0, 0.586], ["Ge", "4b", 0, 0.5, 0.249]], "relaxed_in": "r²SCAN", "starting_structure": "a calculated one from the Open Quantum Materials Database", "slab": {"atoms": 15, "thickness_A": 15.0, "surface_cell": {"a": 4.36, "b": 4.36, "gamma": 90.0}}}, "ground_state": {"method": "r²SCAN", "program": "dft", "energy_above_hull_meV_per_atom": 0, "magnetic_order": "none"}, "notes_on_the_results": {"notes": ["The final run, on a finer mesh than the relaxation's, leaves forces of up to 0.10 eV/Å, so the moves are rough.", "Another cut of this face gives 1.11 J/m², as the mean of its two sides."]}, "run_times": {"this_property": ["The learned potential PET-OMat, first guess at the structure, which DFT may not use (5 atoms): 7 s on 4 vCPUs (Intel Xeon).", "The learned potential PET-OMat, screening and relaxations of candidate slabs, 3 runs (at most 112 atoms): from 31 s (1 face) to 1.9 min (12 faces) on 16 vCPUs (AMD EPYC), summing to 3.0 min.", "r²SCAN relaxation in a fixed cell, 5 runs (cell with vacuum): from 16 s (15 atoms, 81 k-points, 5 steps) to 2.8 min (40 atoms, 35 k-points, 5 steps) on 16 vCPUs, summing to 7.4 min.", "r²SCAN single point, 6 runs: from 33 s (10 atoms, 1,053 k-points) to 2.9 min (40 atoms, 70 k-points, cell with vacuum) on 16 vCPUs (AMD EPYC), summing to 7.7 min.", "r²SCAN single point, 4 runs: from 23 s (5 atoms, 13×13×13 k-mesh) to 76 s (5 atoms, 2,873 k-points) on 4 vCPUs (AMD EPYC), summing to 3.5 min.", "Together these used 5.1 vCPU-hours.", "These runs were for 5 cuts of its faces together."]}}